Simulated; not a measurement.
{"film": "amorphous In–Ga–Zn oxide (In:Ga:Zn = 3:1:2)", "defect": "a proton", "series": "Protons in whole cells of amorphous In–Ga–Zn oxides, from film to film", "method": "Plane-wave PAW DFT in our DFT code, at the one k-point (¼, ¼, ¼) and at the film's own fixed lattice. r²SCAN found the structures, with the middle of a smooth cutoff at 330 eV in the searches and then at 540 eV. HSE06, DD-PBE0 and HISS are single points at those structures, at 510 eV. DD-PBE0 has 1/ε∞ = 0.26 of exact exchange, by the film's calculated ε∞, and HISS is a double range-separated hybrid. An even number of electrons was relaxed without spin, and then tested for a lower magnetic state in r²SCAN, but not in the hybrids. \"HSE06, relaxed\" has each structure converged again in HSE06. The search alone was at the k-point (½, ½, ½). A site is named by the metals about its O in the perfect film. The proton was relaxed from three starts on every O, and from more on the lower ones, with no anneal of the film. The hydride was relaxed in holes throughout the cell, and again about the lowest. A minimum or a hop wasn't kept if its atoms that move over 0.5 Å are 20 or more, and form a chain across the cell, and so join their own images. A glass can relax for good when it's disturbed. So at low or limiting minima the defect was undone and the film relaxed, and any gain of over 0.05 eV was added back there, and at each minimum that is nearer to that film than to the first. That test can miss a gain, so a low site may still owe some of its depth to one. It can also find a gain that a form hadn't taken, which puts that form too high. At −1, H was also searched throughout the cell as a hydroxyl beside two electrons that metals trap, mostly by drawing two metals together as the O between them made way. That search was at (¼, ¼, ¼), and passed over any form whose undoing left the glass itself lower. Each such form has its own correction for images. It had no hops, so how fast it arises is unknown. Hops between those minima were then tried in rounds, the likeliest to carry the flow first, by nudged elastic bands or from guessed saddles, and each saddle was converged and relaxed down both sides. It gets the lesser of their gains, and lies no lower than either. A converged elastic band also joins its own ends, at its top, and a low one that failed to was run longer, with twice the images. A band can step over a narrow saddle or a gain, or pass through a minimum or a hop that spans the cell, and so may join its ends too low. The search paired only minima whose O lie within 3.5 Å in the perfect film, and tried at most two hops between two O. But the film can shift two O together, so a last stage also allowed pairs whose O lie further apart, and any hop that was guessed to be low. It tried those that were likely to lower the way across, in up to six rounds. The long-range barrier is the top of the lowest way that was found from a site to its own periodic image, over the cell's lowest site, without the zero-point energy. The diffusivity D is that of one defect in equilibrium on the whole periodic network, as the mean of three axes. The search aims at the lowest way in any direction, so D is often that of one channel, which repeats from cell to cell. Rates are from harmonic transition-state theory with quantum modes and no thermal expansion, times Skodje and Truhlar's tunnelling factor for a parabolic barrier. A prefactor is one saddle's rate divided by exp(−barrier/kT), so it includes the zero-point energy, which the barrier leaves out. Every method's rate has r²SCAN's prefactor, in which any other mode within 15 cm⁻¹ of zero counts as 15. The modes are the whole cell's, at the search's settings. A site's share of the time includes its vibrations' free energy, and a rate from the lowest site counts only for that site's share. Only the sites and saddles that matter most were converged at 540 eV, and have their own hybrids and modes. The rest keep the search's energies, moved as those moved on average, though a hybrid can reorder them by a few tenths of an eV. A linear fit of ours, of the hybrids' energies to interatomic distances, then picked any further minima of charge +1 that a hybrid might put under the lowest, and up to three of those were converged too. One was passed over if it lay in another relaxed film, or if its own or a neighbour's undoing showed a gain in r²SCAN, or by that fit one of over half its depth in a hybrid. No value is the fit's. It also picked saddles to converge, where their assumed heights made a hybrid's way across seem too low or too high. A step's free energy is never taken as lower than that of either end. Where unconverged minima more than halved D in that way, the weightiest were converged too. A missed hop would make D too low, and a missed deeper site too high. A real film also has rarer and deeper sites than one cell, and other defects that trap, so fewer defects should move more slowly there. A formation energy has the Fermi level at the same method's conduction edge, with the atoms at rest, counts O from ½O₂ and H from ½H₂, and has Kumagai and Oba's correction for a charge's images, as the mean over the cell's converged structures at that charge. The level is the Fermi level at which the lowest forms that were found at the two charges tie, wherever they lie in the cell. It's counted from that edge, so one in the gap is negative. D at the edge is for the Fermi level at the conduction edge, if the proton freely becomes the cell's lowest hydride or, where that was searched, its lowest hydroxyl beside two trapped electrons, which are assumed not to move. It counts H's own three modes in each. A hydride can in fact hop, which may raise it by several decades where the (+1/−1) level is in the gap, while a lower form at −1 would lower it. In, Ga and Zn count as bonded to O within 2.65, 2.35 and 2.5 Å, and to H within 2.45, 2.2 and 2.25. A bond to O is broken or made if it passes that by 0.15 Å on both sides.", "film's_making": "The film is modelled by 7 cubic, periodic and stoichiometric cells of 168 atoms, with no surface and no hydrogen of their own. A learned potential cooled each from a melt, at 10 K/ps from 1,900 to 700 K, at no pressure. 1 more of this film's cells was dropped for beginning to crystallise. r²SCAN relaxed the cells to zero pressure, though a cube keeps a shear stress of about 1 GPa, and aged them: it put a vacancy (neutral, and +2) or a proton at each O, or a hydride beside each metal atom, relaxed, undid that and relaxed again, and kept any form that was over 0.04 eV lower with no O–O or metal–metal bond. A wider search can still find lower ones. A sputtered or ALD film isn't made so, and its structure may differ.", "known_errors": "In six cells of different compositions, r²SCAN's search went on with more starts at every O and about 70% more hops, but within its limits on which minima it pairs. That moved the barrier by at most 0.04 eV (3%), and D at 300 °C by at most 0.4 of a decade. An anneal by a learned potential, of 32 ps at up to 900 K, then led to a deeper site in two, by 0.12 and 0.18 eV (9 and 15% of the barrier, and about a decade in D), or in all six, by up to 0.5, if changes that span the cell count. In 14 cells the lowest site and the two weightiest saddles were converged again in a cell eight times as large, in r²SCAN at the lower cutoff and with no new search. The heights of 27 saddles moved by 0.12 eV (root mean square; 9% of the mean barrier), and by up to 0.3, while 1 didn't converge. None of those cells was of lowered density. Some of a site's depth in a hybrid may be a gain of the film's that r²SCAN lacks. The remaining tests were of single hops in such films. At the full cutoff and with opposite finite differences, 12 hops' r²SCAN prefactors moved by 0.08 of a decade (root mean square; 20%), but the harmonic approximation itself wasn't tested. At the same structures, 31 r²SCAN barriers differed in VASP by 0.05 eV (root mean square; 6%). Against the RPA at the same structures, 36 barriers of defects with H were on average 12% lower in r²SCAN, and 7 to 8% in HSE06 and DD-PBE0, while HISS's scattered by 12%. For 24 of bare vacancies, the root mean square difference was 5% in HSE06 and DD-PBE0, 10% in r²SCAN and 14% in HISS.", "lab_check": "For H⁺ in crystalline In₂O₃, HSE06's diffusivity at 450 °C was 6 times the measured one, within our bar of 30 times, but its activation energy was 44% (0.21 eV) too high, which misses our bar of 25%. In amorphous InGaZnO₄, HSE06's diffusivity (a geometric mean of eight cells) was off from four measured ones by a factor of 12 (from the logarithms' root mean square), within the bar of 30, being about 12 times too low at 100 °C and 19 times too high at 400. Its activation energy was 54% (0.44 eV) over the slope through those four, which misses the bar of 25%, and the other methods' were 46 to 68% over. The search was widened after the first comparison, in which HSE06 had a factor of 14 and 61%. The four are from one study, by way of a later paper's figure, of films rich in H whose ratio we took to be 1:1:1, and don't lie on one line: deuterium's slope up to 200 °C is 0.89 eV, and H's from 300 °C is 1.29. In crystalline ZnO, where we set no bar as measured slopes disagree, HSE06's diffusivity at 300 °C was about 85 times two measured ones, which traps may lower. Models of films' anneals and transistors' drift that were built on like calculations have missed their tests against measurements.", "cell": {"name": "cell 1", "atoms": "In36 Ga12 Zn24 O96", "side_Å": 12.97, "film's_density_g/cm³": 6.19, "defects_per_cm³": "5e+20"}, "search": "432 relaxations and 360 tried hops gave 394 minima and 308 saddles that were kept. Of those, 7 sites and 5 tops were converged at 540 eV and kept, which in r²SCAN at 300 °C have 98% of the defect's time and 97% of the resistance. The main ones are given.", "lowest_sites": [{"site": "O 117 (InGaZn)", "hydrogen": [{"nearest_O_Å": 1.025, "next_O_Å": 1.51, "between_those_O_Å": 2.54, "nearest_O's_metals": "Ga at 1.88 Å (4 O), In at 2.24 Å (6 O)", "Bader_charge_e": 0.62}], "film's_change": {"furthest_move": "O by 1.27 Å", "move_over_0.5_Å": "4 O and 1 Zn", "bonds_broken": "2 Zn–O", "bonds_made": "1 In–O, 1 Ga–O and 2 Zn–O"}, "over_the_lowest_eV": {"r²SCAN": 0.0, "HSE06": 0.0, "DD-PBE0": 0.0, "HISS": 0.0, "HSE06, relaxed": 0.0}, "share_of_the_defect's_time_in_r²SCAN": {"100 °C": "60%", "400 °C": "27%"}}, {"site": "O 165 (InZn3)", "hydrogen": [{"nearest_O_Å": 1.073, "next_O_Å": 1.39, "between_those_O_Å": 2.46, "nearest_O's_metals": "Zn at 2.02 Å (4 O), In at 2.15 Å (5 O), Ga at 2.28 Å (5 O)", "Bader_charge_e": 0.62}], "film's_change": {"furthest_move": "O by 1.31 Å", "move_over_0.5_Å": "4 O and 1 Zn", "bonds_broken": "2 Zn–O", "bonds_made": "1 In–O and 2 Zn–O"}, "over_the_lowest_eV": {"r²SCAN": 0.08, "HSE06": 0.09, "DD-PBE0": 0.09, "HISS": 0.1, "HSE06, relaxed": 0.08}, "share_of_the_defect's_time_in_r²SCAN": {"100 °C": "24%", "400 °C": "21%"}}, {"site": "O 109 (InZn3)", "hydrogen": [{"nearest_O_Å": 1.022, "next_O_Å": 1.54, "between_those_O_Å": 2.53, "nearest_O's_metals": "Zn at 1.94 Å (4 O), Zn at 2.09 Å (5 O), In at 2.19 Å (5 O)", "Bader_charge_e": 0.62}], "film's_change": {"furthest_move": "Zn by 1.00 Å", "move_over_0.5_Å": "3 Zn, 2 In and 6 O", "bonds_broken": "3 In–O, 1 Ga–O and 2 Zn–O", "bonds_made": "5 In–O and 4 Zn–O"}, "over_the_lowest_eV": {"r²SCAN": 0.12, "HSE06": 0.08, "DD-PBE0": 0.07, "HISS": 0.0, "HSE06, relaxed": 0.07}, "share_of_the_defect's_time_in_r²SCAN": {"100 °C": "3%", "400 °C": "9%"}}], "lowest_way_across_in_r²SCAN": {"steps": 13, "sites": "O 165 (InZn3), O 117 (InGaZn), O 78 (InGaZn), O 109 (InZn3), O 75 (InGaZn), O 158 (InGaZn), O 73 (In3), O 165 (InZn3)"}, "limiting_steps": [{"step": "the proton moves to another O", "top": "a saddle", "sites": ["In3", "InZn3"], "H_moves_Å": 3.43, "film's_change": {"furthest_move": "O by 1.01 Å", "move_over_0.5_Å": "1 O", "bonds_broken": "1 Zn–O", "bonds_made": "1 In–O"}, "hydrogen": [{"nearest_O_Å": 1.2, "next_O_Å": 1.23, "between_those_O_Å": 2.39, "nearest_O's_metals": "Zn at 1.99 Å (4 O), Zn at 2.10 Å (5 O), In at 2.16 Å (5 O)", "Bader_charge_e": 0.57}], "atoms_within_3.5_Å_of_the_moving_H_xyz": "H 0.00 0.00 0.00; O -0.30 0.92 -0.71; O 0.70 -0.86 0.53; In 1.85 0.64 -0.65; Zn -1.92 0.60 0.58; O -2.12 -1.13 -0.25; In -0.45 -2.12 -1.08; Zn -0.69 0.73 -2.65; In -0.19 -1.82 2.28; O 2.08 -0.83 -2.09; O -1.70 -0.13 2.57; O 1.80 2.59 0.22; O -1.47 2.37 1.62; Zn -0.08 3.34 0.59; O -0.58 -1.18 -3.14", "imaginary_wavenumber_cm⁻¹": 926, "over_the_lowest_site_eV": {"r²SCAN": 1.12, "HSE06": 1.08, "DD-PBE0": 1.08, "HISS": 1.05, "HSE06, relaxed": 1.08}, "prefactor_from_r²SCAN's_lowest_site_THz": {"100 °C": 180.0, "200 °C": 92.0, "300 °C": 62.0, "400 °C": 49.0}, "share_of_the_network's_resistance_in_r²SCAN": {"100 °C": "84%", "400 °C": "68%"}, "sets_the_barrier_in": ["r²SCAN"]}, {"step": "the film rearranges about the defect", "top": "a saddle", "sites": ["InGaZn"], "H_moves_Å": 0.37, "film's_change": {"furthest_move": "Zn by 1.07 Å", "move_over_0.5_Å": "2 Zn and 3 O", "bonds_broken": "2 Zn–O", "bonds_made": "1 In–O, 1 Ga–O and 2 Zn–O"}, "hydrogen": [{"nearest_O_Å": 0.977, "next_O_Å": 2.39, "between_those_O_Å": 3.35, "nearest_O's_metals": "Ga at 1.94 Å (4 O), Zn at 2.10 Å (5 O), In at 2.25 Å (6 O)", "Bader_charge_e": 0.61}], "atoms_within_3.5_Å_of_the_moving_H_xyz": "H 0.00 0.00 0.00; O -0.38 -0.88 0.19; O 1.27 1.86 -0.80; Zn 1.35 -2.02 -0.15; Ga -1.92 -1.23 -0.94; In -0.30 -1.20 2.42; O 1.79 -1.17 -1.72; O -0.92 0.94 2.52; O 1.84 -1.19 1.89; O -2.99 0.21 -0.97; O -1.52 2.80 0.04; Ga -0.78 2.61 1.73; In 2.36 0.77 -2.12; O -1.30 -1.65 -2.60; In -0.21 3.06 -1.62; O -1.04 1.65 -2.88", "imaginary_wavenumber_cm⁻¹": 45, "over_the_lowest_site_eV": {"r²SCAN": 0.96, "HSE06": 0.9, "DD-PBE0": 0.89, "HISS": 0.87, "HSE06, relaxed": 0.9}, "prefactor_from_r²SCAN's_lowest_site_THz": {"100 °C": 7.3, "200 °C": 8.9, "300 °C": 10.0, "400 °C": 11.0}, "share_of_the_network's_resistance_in_r²SCAN": {"100 °C": "12%", "400 °C": "17%"}}, {"step": "the proton moves to another O, with its O–H bond whole at the top", "top": "a saddle", "sites": ["InGaZn", "InGaZn"], "H_moves_Å": 1.18, "film's_change": {"furthest_move": "O by 0.63 Å", "move_over_0.5_Å": "1 O"}, "hydrogen": [{"nearest_O_Å": 1.057, "next_O_Å": 1.5, "between_those_O_Å": 2.45, "nearest_O's_metals": "Ga at 1.89 Å (4 O), Zn at 2.01 Å (4 O), In at 2.27 Å (6 O)", "Bader_charge_e": 0.63}], "atoms_within_3.5_Å_of_the_moving_H_xyz": "H 0.00 0.00 0.00; O 0.03 -0.94 -0.49; O -0.13 0.73 1.31; In -0.10 -1.40 1.74; Ga -1.48 -1.30 -1.57; Zn 1.92 -1.60 -0.66; Ga -0.34 2.47 0.85; O 2.18 -1.38 1.26; O -1.12 2.77 -0.82; O 1.72 1.97 -1.67; O -2.67 0.02 -1.83; O -2.32 -2.44 -0.42", "imaginary_wavenumber_cm⁻¹": 141, "over_the_lowest_site_eV": {"r²SCAN": 0.94, "HSE06": 0.91, "DD-PBE0": 0.91, "HISS": 0.88, "HSE06, relaxed": 0.91}, "prefactor_from_r²SCAN's_lowest_site_THz": {"100 °C": 37.0, "200 °C": 30.0, "300 °C": 27.0, "400 °C": 25.0}, "share_of_the_network's_resistance_in_r²SCAN": {"100 °C": "1%", "400 °C": "6%"}}, {"step": "the proton moves to another O", "top": "a saddle", "sites": ["InZn3", "InGaZn"], "H_moves_Å": 1.57, "film's_change": {"furthest_move": "Zn by 0.94 Å", "move_over_0.5_Å": "1 Zn", "bonds_broken": "2 Zn–O", "bonds_made": "1 Zn–O"}, "hydrogen": [{"nearest_O_Å": 1.191, "next_O_Å": 1.28, "between_those_O_Å": 2.44, "nearest_O's_metals": "Zn at 1.91 Å (4 O), Zn at 2.07 Å (5 O), In at 2.14 Å (5 O)", "Bader_charge_e": 0.61}], "atoms_within_3.5_Å_of_the_moving_H_xyz": "H 0.00 0.00 0.00; O 0.10 0.87 0.81; O -0.48 -0.88 -0.80; Zn -1.41 1.48 -0.48; O 2.02 0.46 -1.27; Zn -0.27 -0.11 2.41; Ga -0.63 -2.35 0.30; In 1.28 -1.33 -1.94; O -2.84 0.39 0.38; O 1.23 -2.65 0.18; In 1.09 2.76 0.65; O 0.25 2.79 -1.27; O -1.15 -2.00 2.07; O -2.16 1.23 -2.28; Zn 3.41 0.42 -0.06", "imaginary_wavenumber_cm⁻¹": 931, "over_the_lowest_site_eV": {"r²SCAN": 1.06, "HSE06": 1.09, "DD-PBE0": 1.09, "HISS": 1.09, "HSE06, relaxed": 1.08}, "prefactor_from_r²SCAN's_lowest_site_THz": {"100 °C": 910.0, "200 °C": 430.0, "300 °C": 280.0, "400 °C": 210.0}, "share_of_the_network's_resistance_in_r²SCAN": {"100 °C": "2%", "400 °C": "3%"}, "sets_the_barrier_in": ["HSE06, relaxed"]}, {"step": "the proton moves to another O", "top": "a saddle", "sites": ["InGaZn", "InGaZn"], "H_moves_Å": 2.62, "film's_change": {"furthest_move": "Zn by 1.13 Å", "move_over_0.5_Å": "1 Zn", "bonds_broken": "1 Zn–O", "bonds_made": "1 In–O and 2 Zn–O"}, "hydrogen": [{"nearest_O_Å": 1.09, "next_O_Å": 1.37, "between_those_O_Å": 2.45, "nearest_O's_metals": "Ga at 1.84 Å (4 O), Zn at 2.10 Å (5 O), In at 2.54 Å (6 O)", "Bader_charge_e": 0.62}], "atoms_within_3.5_Å_of_the_moving_H_xyz": "H 0.00 0.00 0.00; O 0.87 -0.38 -0.54; O -1.03 0.72 0.54; Zn 1.22 1.69 -0.45; Ga 1.16 -1.86 0.51; In -1.84 0.82 -1.40; O -0.04 1.83 -2.04; O -1.62 -1.11 -2.08; O 0.54 -1.76 2.24; Ga -1.48 1.34 2.21; O 1.99 1.91 1.30; O -0.05 -3.14 -0.03; Zn -0.06 -1.82 -2.84", "imaginary_wavenumber_cm⁻¹": 84, "over_the_lowest_site_eV": {"r²SCAN": 1.11, "HSE06": 1.09, "DD-PBE0": 1.08, "HISS": 1.08}, "prefactor_from_r²SCAN's_lowest_site_THz": {"100 °C": 87.0, "200 °C": 60.0, "300 °C": 48.0, "400 °C": 40.0}, "share_of_the_network's_resistance_in_r²SCAN": {"100 °C": "0%", "400 °C": "0%"}, "sets_the_barrier_in": ["HSE06", "DD-PBE0", "HISS"], "notes": ["Here, a run in relaxed HSE06 failed."]}], "long-range_barrier_eV": {"r²SCAN": 1.12, "HSE06": 1.09, "DD-PBE0": 1.08, "HISS": 1.08, "HSE06, relaxed": 1.08}, "its_range_across_methods": {"eV": 0.04, "percent_of_their_mean": 4}, "that_barrier_plus_the_lowest_site's_formation_energy_eV": {"r²SCAN": -0.43, "HSE06": -0.26, "DD-PBE0": 0.08, "HISS": 0.14, "HSE06, relaxed": -0.23}, "level_(+1/−1)_between_the_lowest_forms,_with_H⁻_alone_at_−1,_from_the_conduction_edge_eV": {"r²SCAN": 1.33, "HSE06": 1.13, "DD-PBE0": 0.78, "HISS": 0.68, "HSE06, relaxed": 1.09}, "that_level_with_the_lower_of_H⁻_and_a_hydroxyl_beside_two_trapped_electrons_eV": {"r²SCAN": 1.21, "HSE06": 1.01, "DD-PBE0": 0.67, "HISS": 0.68, "HSE06, relaxed": 0.96}, "methods_agree_on_that_one's_sign": true, "diffusivity": {"100 °C": {"log10_of_D_in_cm²/s": {"r²SCAN": -15.4, "HSE06": -15.0, "DD-PBE0": -15.0, "HISS": -15.2, "HSE06, relaxed": -15.0}, "range_in_decades": 0.5, "log10_of_D_at_the_edge": "the same", "proton's_over_deuteron's_in_r²SCAN": 3.1}, "200 °C": {"log10_of_D_in_cm²/s": {"r²SCAN": -12.7, "HSE06": -12.4, "DD-PBE0": -12.4, "HISS": -12.5, "HSE06, relaxed": -12.3}, "range_in_decades": 0.3, "log10_of_D_at_the_edge": "the same", "proton's_over_deuteron's_in_r²SCAN": 2.2}, "300 °C": {"log10_of_D_in_cm²/s": {"r²SCAN": -10.9, "HSE06": -10.7, "DD-PBE0": -10.7, "HISS": -10.8, "HSE06, relaxed": -10.6}, "range_in_decades": 0.3, "log10_of_D_at_the_edge": "the same", "proton's_over_deuteron's_in_r²SCAN": 1.8}, "400 °C": {"log10_of_D_in_cm²/s": {"r²SCAN": -9.7, "HSE06": -9.5, "DD-PBE0": -9.5, "HISS": -9.6, "HSE06, relaxed": -9.4}, "range_in_decades": 0.3, "log10_of_D_at_the_edge": "the same", "proton's_over_deuteron's_in_r²SCAN": 1.6}}, "Arrhenius_fit_of_D": {"activation_energy_eV": {"r²SCAN": 0.96, "HSE06": 0.91, "DD-PBE0": 0.91, "HISS": 0.93, "HSE06, relaxed": 0.93}, "log10_of_D0_in_cm²/s": {"r²SCAN": -2.5, "HSE06": -2.6, "DD-PBE0": -2.7, "HISS": -2.6, "HSE06, relaxed": -2.5}}, "notes": ["The defect was undone at 44 minima of charge +1, and the film gained under 0.05 eV at each.", "At 1 of the converged sites and tops the run in relaxed HSE06 failed or moved away, so the HSE06 single point stands in, plus the others' mean change on relaxing."], "run_times": ["rough r²SCAN relaxations of a search, in our DFT code, 50 runs (168 atoms): 8 to 21 s each on one H200.", "rough r²SCAN searches for saddles, from guesses or nudged elastic bands, with their descents, in our DFT code, 120 runs (169 atoms): 31 to 154 s each on one H200.", "r²SCAN relaxation and single point, in our DFT code, 7 runs (169 atoms): 14 to 23 s each on one H200.", "single points in HSE06, DD-PBE0, HISS, with the search for lower states, in our DFT code, 12 runs (169 atoms): 38 to 74 s each on one H200.", "HSE06 relaxation and single point, in our DFT code, 7 runs (169 atoms): 22 to 41 s each on one H200.", "the whole cell's rough r²SCAN force constants, by finite differences, in our DFT code, 12 runs (169 atoms): 127 to 172 s each on one H200.", "r²SCAN saddle search and single point, in our DFT code, 5 runs (169 atoms): 17 to 22 s each on one H200.", "HSE06 saddle search and single point, in our DFT code, 4 runs (169 atoms): 32 to 53 s each on one H200.", "the molecule H₂ in each method, in our DFT code (2 atoms): 46 s on one H200."]}